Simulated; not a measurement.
{"formula": "NaLiY2Te4", "space_group": "P2/m", "property": "effective masses", "method": {"name": "r²SCAN+rVV10 without spin–orbit coupling or phonons, as the bare bands' conductivity masses, averaged over each edge's carriers at 300 K", "program": "The DFT code and BoltzTraP2 26.3.1", "known_error": "In our tests against HSE06 with spin–orbit coupling, r²SCAN's mean masses were 8% off for the electrons of 12 semiconductors and 13% off for the holes of nine, which were mostly too light."}, "notes": ["A carrier's mass is the harmonic mean over directions.", "The distance to the next band is the least at one k-point, among the states within 0.1 eV of the edge.", "Spin–orbit coupling on its heavy atoms can change the masses markedly.", "Coordinates of k are in the reciprocal axes of the conventional cell.", "The remaining notes are on the crystal's structure and ground state.", "The gap in r²SCAN+rVV10 is typically 20 to 30% too narrow, by our tests.", "With spin–orbit coupling a gap in r²SCAN+rVV10 is usually too narrow, so it needn't be nearer the real one than the gap without."], "values": {"electron_mass_mₑ": 0.46, "electron_masses_by_direction_mₑ": {"at 4° from a": 0.41, "along b": 0.42, "at 4° from the normal to the ab plane": 0.59}, "electron_density_of_states_mass_mₑ": 1.1, "effective_density_of_conduction_states_at_300_K_per_cm3": 2.8e+19, "conduction_bottom_at": "zone-boundary point k = (0.5, 0.5, −0.5)", "distance_to_the_next_conduction_band_eV": 0.01, "hole_mass_mₑ": 0.6, "hole_masses_by_direction_mₑ": {"along a": 0.44, "along b": 0.48, "normal to the ab plane": 1.6}, "hole_density_of_states_mass_mₑ": 1.1, "effective_density_of_valence_states_at_300_K_per_cm3": 2.8e+19, "valence_top_at": "Γ", "distance_to_the_next_valence_band_eV": 0.0}, "structure": {"cell": {"a": 7.563, "b": 4.369, "c": 7.652, "beta": 109.25}, "sites": [["Na", "1a", 0, 0, 0], ["Li", "1e", 0.5, 0.5, 0], ["Y", "1f", 0, 0.5, 0.5], ["Y", "1g", 0.5, 0, 0.5], ["Te", "2m", 0.2522, 0, 0.7463], ["Te", "2n", 0.2556, 0.5, 0.2566]], "relaxed_in": "r²SCAN+rVV10", "starting_structure": "a calculated one from the Alexandria database"}, "ground_state": {"method": "r²SCAN+rVV10", "program": "dft", "energy_above_hull_meV_per_atom": 7, "magnetic_order": "none"}, "notes_on_the_results": {"notes": ["The conduction band comes within 0.02 eV of its bottom at Γ too."]}, "run_times": {"this_property": ["r²SCAN+rVV10 single point with band energies, 5 runs (8 atoms, 48 k-points): from 8 s (bands at 72 k-points) to 19 s (bands at 284 k-points) on 16 vCPUs (Intel Xeon), summing to 60 s.", "r²SCAN+rVV10 single point with band energies (8 atoms, 48 k-points, bands at 9 k-points): 4 s on 4 vCPUs (AMD EPYC).", "BoltzTraP2, band interpolation and Boltzmann transport (8 atoms, 5 bands, 584 irreducible k-points): 24 s on 4 vCPUs (Intel Xeon).", "Together these used 18 vCPU-minutes."]}}